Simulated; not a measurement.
{"formula": "Rb2Mg2HF5", "space_group": "P4/mmm", "property": "effective masses", "method": {"name": "r²SCAN without spin–orbit coupling or phonons, as the bare bands' conductivity masses, averaged over each edge's carriers at 300 K", "program": "The DFT code and BoltzTraP2 26.3.1", "known_error": "In our tests against HSE06 with spin–orbit coupling, r²SCAN's mean masses were 8% off for the electrons of 12 semiconductors and 13% off for the holes of nine, which were mostly too light."}, "notes": ["A carrier's mass is the harmonic mean over directions.", "The distance to the next band is the least at one k-point, among the states within 0.1 eV of the edge.", "The remaining notes are on the crystal's structure and ground state.", "The gap of a halide in r²SCAN is typically 25 to 35% too narrow, by our tests."], "values": {"electron_mass_mₑ": 0.99, "electron_masses_by_direction_mₑ": {"in the ab plane": 0.85, "along c": 1.5}, "electron_density_of_states_mass_mₑ": 0.99, "effective_density_of_conduction_states_at_300_K_per_cm3": 2.5e+19, "conduction_bottom_at": "Γ", "distance_to_the_next_conduction_band_eV": 1.42, "hole_mass_mₑ": 2.5, "hole_masses_by_direction_mₑ": {"in the ab plane": 2.0, "along c": 4.7}, "hole_density_of_states_mass_mₑ": 2.5, "effective_density_of_valence_states_at_300_K_per_cm3": 1e+20, "valence_top_at": "A", "distance_to_the_next_valence_band_eV": 2.67}, "structure": {"cell": {"a": 5.753, "c": 4.063}, "sites": [["Rb", "2e", 0, 0.5, 0.5], ["Mg", "1a", 0, 0, 0], ["Mg", "1c", 0.5, 0.5, 0], ["H", "1b", 0, 0, 0.5], ["F", "1d", 0.5, 0.5, 0.5], ["F", "4j", 0.2503, 0.2503, 0]], "relaxed_in": "r²SCAN", "starting_structure": "a calculated one, made by putting other elements into a structure from the Materials Project or the Crystallography Open Database and relaxing it with the learned potential PET-OMat"}, "ground_state": {"method": "r²SCAN", "program": "dft", "energy_above_hull_meV_per_atom": 10, "magnetic_order": "none"}, "run_times": {"this_property": ["r²SCAN single point with band energies, 2 runs (10 atoms, 72 k-points): 9 s (bands at 142 k-points) and 11 s (bands at 48 k-points) on 4 vCPUs (Intel Xeon).", "r²SCAN single point with band energies, 3 runs (10 atoms, 72 k-points): from 4 s (bands at 320 k-points) to 9 s (bands at 203 k-points) on 16 vCPUs, summing to 18 s.", "BoltzTraP2, band interpolation and Boltzmann transport (10 atoms, 3 bands, 361 irreducible k-points): 4 s on 4 vCPUs (AMD EPYC).", "Together these used 6.4 vCPU-minutes."]}}